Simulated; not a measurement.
{"formula": "Tc2P3", "space_group": "C2/m", "property": "surface energy and work function", "of": {"face": "(2 0 -1)", "terminations": ["P, with Tc at 1.41 Å beneath it as cut", "TcP, with TcP at 1.71 Å beneath it as cut"]}, "method": {"name": "r²SCAN on a slab", "program": "dft", "known_error": "In our r²SCAN tests, work functions were 0.2 eV too low on average and up to 0.7 (37 faces of 16 crystals), and five elements' mean surface energies within 21% of measurement; compounds' are untested."}, "notes": ["The surface stress is rough: in our test on one face of a metal, it went from 0.8 to 1.9 N/m with the mesh and the thickness.", "The cut breaks 17.0 Tc–P (2.29 to 2.42 Å), 4.3 P–P (2.40 Å) and 4.3 Tc–Tc (3.01 Å) bonds per nm², for the two new faces together.", "The slab's two sides differ, so its energy and stress are their means, and any pair of numbers is in the order of the terminations.", "The slab is bare and stoichiometric. A learned potential (PET-OMat) chose its cut and starting positions, from which r²SCAN relaxed it, with its middle held. A reconstruction may have been missed, and no other thickness was tried."], "values": {"mean_surface_energy_J_per_m2": 1.96, "work_function_eV": [5.54, 4.26], "mean_tensile_surface_stress_averaged_over_directions_N_per_m": 1.2, "outer_atoms_move_out_from_slab_middle_A": [{"P": -0.2}, {"Tc": -0.02, "P": 0.16}]}, "structure": {"cell": {"a": 12.337, "b": 3.11, "c": 9.012, "beta": 123.94}, "sites": [["Tc", "4i", 0.1337, 0, 0.3548], ["Tc", "4i", 0.2498, 0, 0.1366], ["P", "4i", 0.0896, 0, 0.8228], ["P", "4i", 0.3895, 0, 0.4604], ["P", "4i", 0.402, 0, 0.8705]], "relaxed_in": "r²SCAN", "starting_structure": "a calculated one from the Materials Project", "slab": {"atoms": 30, "thickness_A": 18.3, "surface_cell": {"a": 3.11, "b": 7.72, "gamma": 78.4}}}, "ground_state": {"method": "r²SCAN", "program": "dft", "energy_above_hull_meV_per_atom": 0, "magnetic_order": "none"}, "notes_on_the_results": {"notes": ["Another cut of this face gives 1.9 J/m², as the mean of its two sides."]}, "run_times": {"this_property": ["The learned potential PET-OMat, first guess at the structure, which DFT may not use (10 atoms): 9 s on 4 vCPUs (AMD EPYC).", "The learned potential PET-OMat, screening and relaxations of candidate slabs, 3 runs (at most 112 atoms): from 35 s (1 face) to 5.3 min (15 faces) on 16 vCPUs (AMD EPYC), summing to 7.2 min.", "r²SCAN relaxation in a fixed cell, 4 runs (cell with vacuum): from 29 s (20 atoms, 72 k-points, 7 steps) to 2.6 min (60 atoms, 30 k-points, 8 steps) on 16 vCPUs (AMD EPYC), summing to 5.0 min.", "r²SCAN single point, 8 runs: from 23 s (10 atoms, 1,386 k-points) to 2.6 min (60 atoms, 63 k-points, cell with vacuum) on 16 vCPUs (AMD EPYC), summing to 6.4 min.", "Together these used 5.0 vCPU-hours.", "These runs were for 4 cuts of its faces together."]}}